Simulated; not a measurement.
{"formula": "CaCoAs2O7", "space_group": "P2_1/c", "property": "relaxed structure and formation energy", "method": {"name": "r²SCAN+U (U = 2.3 eV on Co)", "program": "dft", "known_error": "On oxides and halides with a U in our tests, it missed measured formation enthalpies by 0.03 eV per atom and volumes by 1% on average. Its competing phases and elements may have used any of our builds. Put on one zero, their energies agreed within 0.13 meV per atom in nine of ten, but about one magnetic run in fifty ended in another state."}, "notes": ["A learned potential took the relaxation's first steps, and DFT finished it. No distortion of lower symmetry was looked for, except any that an order of spins or orbitals brings, so the crystal may be unstable against one.", "The hull is built from a list of measured and predicted phases of these elements, in the same method. Most of those were relaxed by a learned potential and then loosely by DFT, which in a few left the potential's cell as it was.", "The energies of the metals with a U, and of O₂, F₂ and Cl₂, each have a shift that is fitted to measured formation enthalpies.", "A label such as As1 counts that element's sites, in the structure's order.", "The formation energy is relative to fcc Ca, Co's fitted energy, black As (not its usual form) and O₂'s fitted energy.", "Our list of phases has no other structure of this formula, so none was compared.", "The relaxed crystal is itself among the listed phases, one from the Materials Project.", "In our tests on oxides, the gap in r²SCAN with a U missed measured ones by 0.5 eV on average, and was about as often too wide as too narrow.", "r²SCAN+U can choose the wrong magnetic order, or give one to a crystal that really has none."], "caution": "Some of these results are doubtful; see the notes after them.", "structure": {"cell": {"a": 7.372, "b": 8.98, "c": 9.332, "beta": 111.06}, "sites": [["Ca", "4e", 0.2424, 0.0637, 0.0541], ["Co", "4e", 0.3024, 0.0504, 0.6908], ["As", "4e", 0.0847, 0.7361, 0.7735], ["As", "4e", 0.4902, 0.7013, 0.0512], ["O", "4e", 0.0767, 0.6368, 0.6201], ["O", "4e", 0.1244, 0.2311, 0.6954], ["O", "4e", 0.1649, 0.5874, 0.2882], ["O", "4e", 0.2562, 0.6439, 0.9343], ["O", "4e", 0.3515, 0.1884, 0.5388], ["O", "4e", 0.4772, 0.0856, 0.3021], ["O", "4e", 0.4965, 0.6184, 0.5981]], "relaxed_in": "r²SCAN+U (U = 2.3 eV on Co)", "before_relaxation": {"source": "a calculated one from the Materials Project", "space_group": "P2_1/c", "cell": {"a": 7.465, "b": 9.113, "c": 9.467, "beta": 110.63}, "sites": [["Ca", "4e", 0.2428, 0.0666, 0.0641], ["Co", "4e", 0.3047, 0.0528, 0.6952], ["As", "4e", 0.0801, 0.7393, 0.7658], ["As", "4e", 0.4853, 0.7032, 0.0461], ["O", "4e", 0.0708, 0.6378, 0.6125], ["O", "4e", 0.1292, 0.233, 0.7004], ["O", "4e", 0.1562, 0.5826, 0.2804], ["O", "4e", 0.2545, 0.6457, 0.924], ["O", "4e", 0.3507, 0.1888, 0.5411], ["O", "4e", 0.4875, 0.0882, 0.3061], ["O", "4e", 0.4945, 0.6164, 0.5965]]}}, "values": {"formation_energy_eV_per_atom": -1.9, "energy_above_hull_meV_per_atom": 11, "band_gap_eV": 3.14, "gap_is_direct": true, "least_direct_gap_eV": 3.14, "density_g_per_cm3": 4.16, "volume_Å3_per_atom": 13.1, "magnetic_order": "antiferromagnetic", "kind_of_order_is_decided_in_this_method": true, "net_moment_μB_per_formula_unit": 0.0, "dimensions_of_bonding": 3, "is_polar": false, "nearest_neighbours_Å": {"As–O": 1.67, "Co–O": 2.01, "Ca–O": 2.35}, "neighbours": {"Ca": "8 O at 2.35 to 2.82 Å", "Co": "5 O (3 at 2.01, 1 at 2.09 and 1 at 2.10 Å)", "As1 and As2": "4 O at 1.67 to 1.78 Å [AsO₄ tetrahedron, angles 98 to 119°]", "O1": "1 As at 1.67 Å and 2 Ca at 2.38 and 2.42 Å", "O2 and O3": "1 As at 1.67 to 1.68 Å, 1 Co at 2.01 to 2.10 Å (As–O–Co 130 to 140°) and 1 Ca at 2.59 to 2.70 Å", "O4": "2 As at 1.75 and 1.78 Å (129° apart)", "O5 and O6": "1 As at 1.67 Å, 1 Co at 2.01 Å (As–O–Co 118 to 137°) and 1 Ca at 2.35 to 2.39 Å", "O7": "1 As at 1.67 Å, 1 Co at 2.09 Å (As–O–Co 118°) and 2 Ca at 2.41 and 2.82 Å"}, "shortest_distances_of_other_pairs_Å": {"Ca–Co": 3.5, "Ca–Ca": 3.54}, "lowest_mixture_of_other_formulas": [{"formula": "Co3(AsO4)2", "space_group": "P2_1/c", "share_of_atoms": 0.394, "formation_energy_eV_per_atom": -1.437, "structure_is_from": "the Materials Project"}, {"formula": "Ca2As2O7", "space_group": "P-1", "share_of_atoms": 0.333, "formation_energy_eV_per_atom": -2.371, "structure_is_by_analogy": true}, {"formula": "CaAs2O6", "space_group": "P-31m", "share_of_atoms": 0.273, "formation_energy_eV_per_atom": -2.034, "structure_is_from": "the Materials Project"}], "energy_above_that_mixture_meV_per_atom": 11}, "notes_on_the_results": {"notes": ["Through its 8 O, Ca shares edges with 2 Ca, 3 Co and 1 As, and corners with 6 As. Through its 5 O, Co shares edges with 3 Ca, and corners with 5 As. Through its 4 O, As1 shares corners with 4 Ca, 2 Co and 1 As (As–O–As 129°). Through its 4 O, As2 shares an edge with 1 Ca, and corners with 2 Ca, 3 Co and 1 As (As–O–As 129°).", "Occupations of the d shells' natural orbitals, out of 1 for each spin, with U = 2.3 eV on Co: Co, majority 1.00 × 3, 0.99 × 2 and minority 0.99 × 2, 0.13, 0.07, 0.05.", "The electrons with a U may settle in several states, and this is the lowest that a search found in this cell.", "The band gap is direct, at Γ. The valence bands are as high at the zone-boundary point k = (0.5, 0, 0), to within 0.01 eV. Here k is in the reciprocal axes of the conventional cell."]}, "run_times": {"relaxation_and_ground_state": ["The learned potential PET-OMat, first guess at the structure, which DFT may not use (44 atoms): 16 s on 4 vCPUs (AMD EPYC).", "r²SCAN+U single point, 11 runs (spin-polarised): from 18 s (44 atoms, 12 k-points, light settings) to 4.2 min (44 atoms, 72 k-points) on 16 vCPUs, summing to 9.9 min.", "r²SCAN+U single point, 10 runs (44 atoms): from 22 s (12 k-points, light settings) to 12 min (72 k-points, spin-polarised) on 4 vCPUs, summing to 22 min.", "r²SCAN+U single point, 4 runs (88 atoms, spin-polarised, light settings): from 4 s to 5 s (both of those: 9 k-points) on one H100 GPU, summing to 17 s.", "r²SCAN+U search for the lowest filling of the orbitals (44 atoms, 6 k-points, spin-polarised, light settings): 6.8 min on 16 vCPUs (Intel Xeon).", "r²SCAN+U search for the lowest filling of the orbitals (44 atoms, 6 k-points, spin-polarised, light settings): 1.7 min on 4 vCPUs (Intel Xeon 6975P-C).", "r²SCAN+U relaxation (44 atoms, 20 k-points, spin-polarised, 7 steps): 45 s on 16 vCPUs (AMD EPYC).", "r²SCAN+U single point with band energies, 2 runs (44 atoms, 72 k-points, spin-polarised): 2.3 min (bands at 53 k-points) and 2.3 min (bands at 20 k-points) on 16 vCPUs (AMD EPYC).", "Together these used 7.5 vCPU-hours and 17 s of an H100."]}}